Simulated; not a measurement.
{"formula": "Cs4PdP2S8", "space_group": "P-1", "property": "band gap", "method": {"name": "HSE06, without phonons or spin–orbit coupling, but for the values that name the coupling", "program": "dft", "known_error": "In our tests on nine compounds of Pd, Pt or Ir without moments, none an oxide, fluoride or chloride, HSE06 missed the measured gap by 0.3 eV on average, either way."}, "notes": ["HSE06's band edges were sought on its k-mesh, at points where the ground state's bands lie at or near their edges, and where its own levels pointed to a narrower gap. So a place that symmetry doesn't fix is usually taken from those bands, and is only rough.", "Coordinates of k are in the reciprocal axes of the conventional cell."], "structure": {"cell": {"a": 6.961, "b": 7.201, "c": 9.466, "alpha": 88.55, "beta": 72.32, "gamma": 83.2}, "sites": [["Cs", "2i", 0.2922, 0.7555, 0.4808], ["Cs", "2i", 0.3038, 0.3001, 0.125], ["Pd", "1a", 0, 0, 0], ["P", "2i", 0.1534, 0.2592, 0.7324], ["S", "2i", 0.1409, 0.8013, 0.1521], ["S", "2i", 0.2211, 0.4966, 0.8022], ["S", "2i", 0.2069, 0.253, 0.5116], ["S", "2i", 0.3011, 0.0241, 0.8076]], "relaxed_in": "r²SCAN+rVV10", "starting_structure": "a calculated one from the Open Quantum Materials Database"}, "values": {"band_gap_eV": 2.88, "gap_type": "indirect", "valence_top_at": "Γ", "conduction_bottom_at": "near k = (0.06, 0.33, −0.42)", "least_direct_gap_eV": 3.0, "least_direct_gap_at": "zone-boundary point k = (0.5, 0, 0)", "band_gap_with_spin_orbit_eV": 2.87}, "ground_state": {"method": "r²SCAN+rVV10", "program": "dft", "energy_above_hull_meV_per_atom": 5, "band_gap_eV": 1.98, "magnetic_order": "none"}, "notes_on_the_results": {"notes": ["The gap with spin–orbit coupling is HSE06's, less the 0.01 eV that the coupling takes from the gap in r²SCAN on this structure.", "The remaining notes are on the crystal's structure and ground state.", "The crystal lies 5 meV per atom above another structure of this formula, one built by analogy with a form of Cs₄PdP₂Se₈, in space group P2_1/c."]}, "run_times": {"this_property": ["HSE06 single point with band energies (15 atoms, 24 k-points, bands at 7 k-points): 23 s on 32 vCPUs (Intel Xeon).", "r²SCAN single point (15 atoms, 24 k-points): 12 s on 4 vCPUs (AMD EPYC).", "r²SCAN single point (15 atoms, 100 k-points): 12 s on 16 vCPUs (Intel Xeon).", "r²SCAN single point with band energies, 2 runs (15 atoms, 24 k-points): 14 s (bands at 105 k-points) and 14 s (bands at 74 k-points) on 16 vCPUs (Intel Xeon).", "r²SCAN single point with band energies (15 atoms, 24 k-points, bands at 15 k-points): 14 s on 4 vCPUs (AMD EPYC).", "r²SCAN+SOC single point with band energies (15 atoms, 24 k-points, with a search for the band edges over many further k-points): 28 s on 16 vCPUs (Intel Xeon).", "Together these used 32 vCPU-minutes.", "Of these, the runs added for a study of the band edges with spin–orbit coupling (methods run: r²SCAN, r²SCAN+SOC) used 20 vCPU-minutes.", "A calculation may also rest on runs that weren't added for it."]}}